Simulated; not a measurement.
{"property": "core-level binding energies and their shifts (XPS)", "surface": "fluorinated wurtzite ZnO(10-10), with 11.9 F per nm²", "species": "HCOOH (formic acid), after a reaction on the surface. It is split into CHO2 (bonded to the surface's Zn) and H (bonded to the surface's O). Within the adsorbate 1 O–H bond opened. Within the slab 1 Zn–O bond opened and 1 Zn–F and 1 Zn–O bonds formed.", "structure_from": "r²SCAN+rVV10 in our DFT code relaxed it, after a search with a learned potential. That search was for the whole adsorbate and met this product on the way, so other products may lie lower, and the barrier to it wasn't calculated. In that functional it lies at -1.39 eV from the clean slab and the free adsorbate.", "series": ["Core levels of the products of the adsorption of HCOOH on fluorinated crystalline oxides, changing the oxide", "Core levels of the products of the adsorption of HCOOH on wurtzite ZnO(10-10), changing how the surface is ended"], "slab": "The slab was cut from the bulk crystal, with 4 bilayers, of which the lowest 2 are held. Some of the top layer's O were each exchanged for two F, at places that were sought with the learned potential PET-MAD and ranked in r²SCAN+rVV10. That layer is an oxyfluoride, with about a quarter of the F below the surface. Its back has the same ending, which is held too. Here its cell has 32 F, 64 Zn, 50 O, C and 2 H in all, on 1.34 nm², which makes 0.75 of the added species per nm². The clean face is metastable, as a rearranged form of a slab of 144 atoms lies about 1.6 eV lower in r²SCAN+rVV10.", "definition": "A binding energy is the energy that takes one electron out of that atom's core shell, with the other electrons relaxed and the nuclei held, as in the main line of an X-ray photoelectron spectrum (XPS). It counts from the clean face's vacuum level, with the substrate's own lines held where they are on the clean face, as spectra are aligned in practice. A measured spectrum counts from the sample's Fermi level, and so lies several eV lower, so it's the distances between the lines here, the substrate's included, that compare with one. A shift is this line less the other, so that a positive one is a higher binding energy. Its initial-state part is the change in the depth of the shell's Kohn–Sham level without a hole, and its final-state part is the rest, which is negative where the hole is better screened. Satellites, multiplets and vibrations are left out.", "method": "Plane-wave PAW DFT in VASP 6.6.1, in r²SCAN, HSE06 and PBEsol, all on that one structure, with a cutoff of 450 eV, real-space projectors, Gaussian smearing of 0.05 eV, the Γ point, and the Coulomb kernel cut off across the vacuum. The PAW files are F, Zn, O, C and H. Each energy is the difference of two self-consistent total energies, with and without the hole (ΔSCF). The hole is spherical and has no spin, and the rest of the core is frozen. The runs have no spin. The electron leaves the slab. Our own classical correction turns the thin slab, with a hole in every cell, into a thick solid with one hole. It treats the hole as a charge in a layered dielectric (after Komsa and Pasquarello, Phys. Rev. Lett. 110, 095505, 2013), whose permittivity is the slab's own answer to a field in r²SCAN. With a hole the bands' fillings are held, with few or no empty bands, so VASP's warnings of too few bands and of their order are expected. The energy is minimised until a step gains under 3 meV, or for at most 16 steps (twice, if those still gain over 30), in PBEsol from the ground state's orbitals, and then in each other functional from the last one's. That aims at the state which grows out of the ground state, though where the hole pulls an empty level down, electrons can drift into it. Charges are Bader's, from critic2, and count the hole's own. They're only a rough guide to a shift, since a hole makes its atom's basin swell, and the border between two atoms of one element moves easily. So a species' gain of Bader electrons overstates what the hole draws from the slab, most of all where its atom is bonded to the surface. A bond here is a distance within about 0.4 Å of the sum of two covalent radii.", "scale": "The calculation gives only differences, so each functional is made to match one measured line of each element, which no shift depends on: O 1s at 539.9 eV in H2O gas (as given by Ozaki et al., 2016); C 1s at 290.84 eV in CH4 gas (as given by Wang and Chong, 2025); Zn 2p3/2 at 1021.8 eV from the Fermi level in zinc (as given by the X-Ray Data Booklet), with HSE06 made to match r²SCAN on ZnMe2 gas instead; F 1s at 694.31 eV in HF gas (as given by Beach, 1985). ", "known_errors": "Our lab check was on OH, water and small molecules on oxides, half of them on TiO₂. r²SCAN missed 14 measured shifts between two lines of one element in one sample by 0.30 eV on average, or 11% of their mean size (HSE06 by 0.31 eV and PBEsol by 0.29 eV), and by 1.1 at most, and had the right sign in 14 of the 14 of 0.2 eV or more. It missed 4 distances between lines of unlike elements by 0.34 eV on average, or 0.16% (HSE06 by 0.26 eV and PBEsol by 0.53 eV), and by 0.5 at most. That met our own marks. It had no case like this one, with such a species on this sort of substrate, so these values' errors may be larger. The scale of Zn is set in a metallic crystal, and carries over to other materials less well. On such scales r²SCAN's binding energies of gases were off from measurements by -0.1 to +0.1 eV for Sn, -1.2 to -0.3 eV for Ti, -1.1 to -0.3 eV for Cr, +0.3 to +0.4 eV for Fe and +0.2 to +0.9 eV for Co (at most 0.3%), and no other element was tested. A distance between such a line and another element's has that error too, and shifts between like compounds should be surer. On the molecules by which we chose the PAW files, r²SCAN's shifts differed on average from those of all-electron PySCF, whose whole core relaxes, by 0.03 eV for O (2%; 8 molecules; 0.05 eV in the final-state part alone), 0.05 eV for C (1%; 10 molecules; 0.03 eV in the final-state part alone), 0.14 eV for Zn (6%; 3 molecules; 0.29 eV in the final-state part alone) and 0.03 eV for F (3%; 8 molecules; 0.01 eV in the final-state part alone). In tests on a few insulators and semiconductors, a line moved by 0.03 eV on average and 0.16 at most with the holes twice as far apart, at the same coverage (21 holes, in PBEsol); by 0.03 eV on average and 0.10 at most with a thicker slab (9 holes, in PBEsol); by 0.01 eV on average and 0.08 at most with a finer k-mesh (15 holes, in PBEsol); by 0.03 eV on average and 0.13 at most with a cutoff of 600 eV and exact projectors (9 holes, in r²SCAN). Between our thin slabs of one compound, the distance of the substrate's own lines from each other varies by up to about 0.4 eV (0.7 in SrTiO₃). No shift of a surface species from a free molecule was checked against measurements, and such a one also has the error of the face's vacuum level. The lines are for this coverage, and include the field of the species in the other cells. In three PBEsol tests outside metals, a quarter of the coverage moved a line by 0.14 to 0.37 eV, or 14 to 27% of the species' change to the vacuum level. A line also depends on its structure: bonds 0.02 Å shorter moved one molecule's Hf 4f by 0.22 eV.", "not_calculated": "The lines of 3 further sorts of atom in or beside the species.", "substrate": {"about": "Its own lines are of a hole on one atom near the clean slab's middle, which is only 6 Å under its outermost atoms, moved by their initial-state shifts to the mean of that element's atoms there.", "binding_energy_eV": {"Zn 2p3/2": {"r²SCAN": 1027.9, "HSE06": 1028.14, "PBEsol": 1027.7}, "O 1s": {"r²SCAN": 537.17, "HSE06": 537.24, "PBEsol": 537.19}}, "standard_deviation_of_those_atoms'_levels_in_r²SCAN_eV": {"Zn": 0.08, "O": 0.09}, "electronic_permittivity_in_the_slab's_middle_in_r²SCAN": 4.3, "change_of_the_vacuum_level_from_the_clean_face's_in_r²SCAN_eV": -0.42}, "lines": [{"line": "O 1s", "atom": "O1", "which_is": "O in CHO2, bonded to C, and to 2 Zn of the surface", "atoms_like_it_with_itself": 1, "bond_lengths_ang": {"C": [1.29], "surface Zn": [2.04, 2.13]}, "height_over_the_clean_face's_outermost_heavy_atom_ang": -0.7, "binding_energy_eV": {"r²SCAN": 538.85, "HSE06": 538.9, "PBEsol": 538.77}, "shifts": [{"from": "the substrate's own line", "eV": {"r²SCAN": 1.67, "HSE06": 1.66, "PBEsol": 1.58}, "initial-state_part_in_r²SCAN_eV": 0.42, "final-state_part_in_r²SCAN_eV": 1.25}, {"from": "free HCOOH's O bonded to C", "eV": {"r²SCAN": -0.03, "HSE06": 0.03, "PBEsol": -0.19}, "initial-state_part_in_r²SCAN_eV": 2.12, "final-state_part_in_r²SCAN_eV": -2.15}], "in_r²SCAN": {"bader_charge_without_and_with_the_hole_e": [-1.26, -0.75], "species'_gain_of_bader_electrons_with_the_hole": 0.26, "correction_for_the_hole's_images_already_included_eV": 2.66}}, {"line": "C 1s", "atom": "C2", "which_is": "C in CHO2, bonded to H and 2 O", "atoms_like_it_with_itself": 1, "bond_lengths_ang": {"H": [1.1], "O": [1.23, 1.29]}, "height_over_the_clean_face's_outermost_heavy_atom_ang": 0.2, "doubt": "Its energy was slow to settle, probably as electrons drifted into a level that the hole pulls down. So every functional's value may include some or all of that transfer, and a measured line may be split, or lie higher. ", "binding_energy_eV": {"r²SCAN": 295.22, "HSE06": 295.6, "PBEsol": 294.89}, "shifts": [{"from": "free HCOOH's C bonded to H and 2 O", "eV": {"r²SCAN": -0.5, "HSE06": -0.31, "PBEsol": -0.69}, "initial-state_part_in_r²SCAN_eV": 1.46, "final-state_part_in_r²SCAN_eV": -1.96}], "in_r²SCAN": {"bader_charge_without_and_with_the_hole_e": [1.65, 0.52], "species'_gain_of_bader_electrons_with_the_hole": 0.29, "correction_for_the_hole's_images_already_included_eV": 2.71}}, {"line": "O 1s", "atom": "O3", "which_is": "O in CHO2, bonded to C, and to Zn of the surface", "atoms_like_it_with_itself": 1, "bond_lengths_ang": {"C": [1.23], "surface Zn": [2.0]}, "height_over_the_clean_face's_outermost_heavy_atom_ang": 0.3, "binding_energy_eV": {"r²SCAN": 538.77, "HSE06": 538.83, "PBEsol": 538.7}, "shifts": [{"from": "the substrate's own line", "eV": {"r²SCAN": 1.6, "HSE06": 1.59, "PBEsol": 1.5}, "initial-state_part_in_r²SCAN_eV": 0.08, "final-state_part_in_r²SCAN_eV": 1.52}, {"from": "free HCOOH's O bonded to C", "eV": {"r²SCAN": -0.11, "HSE06": -0.04, "PBEsol": -0.27}, "initial-state_part_in_r²SCAN_eV": 1.78, "final-state_part_in_r²SCAN_eV": -1.89}], "in_r²SCAN": {"bader_charge_without_and_with_the_hole_e": [-1.2, -0.69], "species'_gain_of_bader_electrons_with_the_hole": 0.25, "correction_for_the_hole's_images_already_included_eV": 2.72}}, {"line": "Zn 2p3/2", "atom": "Zn4", "which_is": "surface Zn bonded to 3 O and F, and to O of the species", "atoms_like_it_with_itself": 1, "bond_lengths_ang": {"O": [1.99, 2.01, 2.02], "F": [2.14], "species O": [2.13]}, "height_over_the_clean_face's_outermost_heavy_atom_ang": -2.5, "binding_energy_eV": {"r²SCAN": 1028.4, "HSE06": 1028.64, "PBEsol": 1028.12}, "shifts": [{"from": "the substrate's own line", "eV": {"r²SCAN": 0.5, "HSE06": 0.5, "PBEsol": 0.43}, "initial-state_part_in_r²SCAN_eV": 0.03, "final-state_part_in_r²SCAN_eV": 0.47}], "in_r²SCAN": {"bader_charge_without_and_with_the_hole_e": [1.36, 1.95], "correction_for_the_hole's_images_already_included_eV": 2.45}}, {"line": "O 1s", "atom": "O5", "which_is": "surface O bonded to H and 2 Zn", "atoms_like_it_with_itself": 1, "bond_lengths_ang": {"H": [0.97], "Zn": [1.9, 2.01]}, "height_over_the_clean_face's_outermost_heavy_atom_ang": -1.7, "binding_energy_eV": {"r²SCAN": 539.07, "HSE06": 539.17, "PBEsol": 538.91}, "shifts": [{"from": "the substrate's own line", "eV": {"r²SCAN": 1.89, "HSE06": 1.92, "PBEsol": 1.71}, "initial-state_part_in_r²SCAN_eV": 0.7, "final-state_part_in_r²SCAN_eV": 1.19}], "in_r²SCAN": {"bader_charge_without_and_with_the_hole_e": [-1.28, -0.84], "correction_for_the_hole's_images_already_included_eV": 2.5}}, {"line": "F 1s", "atom": "F6", "which_is": "surface F bonded to 3 Zn", "atoms_like_it_with_itself": 1, "bond_lengths_ang": {"Zn": [1.96, 2.03, 2.14]}, "height_over_the_clean_face's_outermost_heavy_atom_ang": -3.2, "binding_energy_eV": {"r²SCAN": 691.35, "HSE06": 691.37, "PBEsol": 691.14}, "in_r²SCAN": {"bader_charge_without_and_with_the_hole_e": [-0.79, -0.07], "correction_for_the_hole's_images_already_included_eV": 2.39}}, {"line": "O 1s", "atom": "O7", "which_is": "surface O bonded to 4 Zn", "atoms_like_it_with_itself": 1, "bond_lengths_ang": {"Zn": [1.87, 1.95, 1.98, 2.15]}, "height_over_the_clean_face's_outermost_heavy_atom_ang": -1.7, "binding_energy_eV": {"r²SCAN": 537.2, "HSE06": 537.28, "PBEsol": 537.22}, "shifts": [{"from": "the substrate's own line", "eV": {"r²SCAN": 0.03, "HSE06": 0.03, "PBEsol": 0.03}, "initial-state_part_in_r²SCAN_eV": -0.22, "final-state_part_in_r²SCAN_eV": 0.25}], "in_r²SCAN": {"bader_charge_without_and_with_the_hole_e": [-1.24, -0.78], "correction_for_the_hole's_images_already_included_eV": 2.47}}], "agreement_of_the_functionals": {"shifts_whose_sign_they_agree_on": 5, "shifts_whose_sign_they_disagree_on": 0, "other_shifts_within_0.1_eV_of_zero_in_one_or_more": 3, "their_mean_span": "0.16 eV, or 21% of the shifts' mean size"}, "clean_face's_top_atoms'_binding_energies_in_r²SCAN_eV": ["F bonded to 2 Zn, 0.0 Å deep: 690.70", "Zn bonded to 2 O and 2 F, 1.2 Å deep: 1028.17", "O bonded to 3 Zn, 1.8 Å deep: 536.53", "F bonded to 3 Zn, 1.9 Å deep: 691.98", "Zn bonded to 3 F and O, 1.4 Å deep: 1028.73", "Zn bonded to 3 O and F, 2.6 Å deep: 1027.94", "O bonded to 4 Zn, 2.6 Å deep: 536.99", "F bonded to 2 Zn, 0.6 Å deep: 691.15"], "structure": {"about": "In Å, with z along the outward normal. The atoms with lines are numbered, and the rest of the species and the slab's nearest atoms follow.", "cell_ang": [[12.903, 0.0, 0.0], [0.0, 10.392, 0.0], [0.0, 0.0, 24.0]], "atoms": ["O1 0.00 0.00 0.00", "C2 0.68 -0.63 0.89", "O3 0.82 -1.86 0.95", "Zn4 -1.10 -0.41 -1.77", "O5 -2.76 -1.27 -1.02", "F6 2.68 -3.81 -2.45", "O7 -2.79 4.41 -0.98", "H 1.18 -0.01 1.64", "H -2.85 -1.11 -0.07", "Zn -4.26 4.52 -2.13", "Zn -4.27 -0.69 -2.02", "Zn -1.16 4.68 -2.02", "Zn 2.13 -3.01 -4.15", "Zn -2.50 2.52 -0.48", "O -1.31 1.57 -1.82", "Zn 0.12 -3.19 -0.36", "O -1.19 -1.03 -3.70", "Zn 2.22 -5.69 -1.83", "Zn 0.38 1.94 -0.52", "F 0.55 -1.76 -1.84", "Zn 3.69 -3.15 -0.69", "Zn -2.77 6.53 -0.59", "F 1.89 -4.12 -0.23", "F 2.23 1.86 0.17", "O 3.81 -3.72 -4.86", "F -1.48 6.92 0.77", "O 5.47 -3.70 -1.93", "O 2.07 -6.28 -3.79", "O -1.12 6.59 -1.84", "F -1.00 2.61 0.70", "F -4.30 6.55 -2.25", "F 1.63 1.18 -2.26"]}, "run_times": ["the ground state of a slab in VASP, in PBEsol and then r²SCAN and then HSE06, with its answer to a field (149 atoms): 5,815 s on 16 vCPUs (AMD EPYC).", "a core hole of a slab in VASP, in PBEsol and then r²SCAN and then HSE06, 7 runs (149 atoms): 2,795 to 3,431 s each on 16 vCPUs (AMD EPYC, Intel Xeon)."]}